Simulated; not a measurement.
{"formula": "Ge(BF4)2", "space_group": "C2", "property": "refractive index and optical absorption", "method": {"name": "r²SCAN+rVV10 by independent particles, moved to HSE06's gap, without excitons, local fields, phonons or spin–orbit coupling", "program": "dft", "known_error": "In our tests on 54 crystals with direct gaps over 1.2 eV, it missed the refractive index measured below the gap by 3% on average, while Abbe numbers were about a quarter too high, and absorption near the edge was often only half the measured."}, "notes": ["Local fields would lower the index and the absorption most for light polarised perpendicular to its layers. In our tests on four layered semiconductors, that index less the one within the layers was 0.2 to 0.6 too high, so a large birefringence may be half the real one, and a small one many times too small or of the wrong sign.", "The onsets rest on HSE06's gap, which is too narrow in such halides, and leave out excitons, which lower a real edge and so take back part of that error. In our tests on five, that gap lay from 1.5 eV under the measured edge of absorption to 0.3 above it.", "Coordinates of k are in the reciprocal axes of the conventional cell.", "The remaining notes are on the crystal's structure and ground state.", "The gap of a halide in r²SCAN+rVV10 is typically 25 to 35% too narrow, by our tests."], "structure": {"cell": {"a": 9.132, "b": 5.015, "c": 6.019, "beta": 112.21}, "sites": [["Ge", "2a", 0, 0, 0], ["B", "4c", 0.1973, 0.8234, 0.6903], ["F", "4c", 0.1269, 0.3123, 0.1818], ["F", "4c", 0.1367, 0.603, 0.7552], ["F", "4c", 0.1498, 0.0577, 0.7763], ["F", "4c", 0.1666, 0.8443, 0.4509]], "relaxed_in": "r²SCAN+rVV10", "starting_structure": "a guess, made by putting other elements into another crystal's structure, and relaxing or resizing it with learned potentials"}, "values": {"refractive_index_at_long_wavelengths": 1.5, "electronic_permittivity": 2.24, "refractive_index_at_589_nm": 1.51, "refractive_index_at_589_nm_by_polarisation": {"along b": 1.49, "at 55° from c": 1.51, "at 32° from a": 1.53}, "birefringence_at_long_wavelengths": 0.036, "birefringence_at_589_nm": 0.039, "abbe_number": 59, "onset_of_direct_absorption_at_1_per_μm_eV": 7.34, "onset_above_band_gap_eV": 0.05, "onset_of_direct_absorption_at_10_per_μm_eV": 7.46, "direct_absorption_at_589_nm_per_μm": 0, "efficiency_of_an_ideal_solar_cell_0.5_μm_thick_by_direct_absorption_percent": 0.0}, "ground_state": {"method": "r²SCAN+rVV10", "program": "dft", "energy_above_hull_meV_per_atom": 1, "magnetic_order": "none"}, "notes_on_the_results": {"notes": ["Every transition is moved up by 1.05 eV, which makes the least direct gap 7.34 eV, as in HSE06. The band gap in HSE06 is 7.29 eV, and without phonons nothing is absorbed between the two.", "The transition across r²SCAN+rVV10's least direct gap, at the zone-boundary point k = (1, 0, 0), is allowed: its Kane energy 2|p|²/m is 2.37 eV, as a mean over polarisations.", "Some polarisation reaches 1 per μm at 7.34 eV, and at 7.70 eV all of them do, a spread of 0.36 eV. The first polarisation lies nearly perpendicular to the bc plane and the last along b, 90° apart.", "Up to 14 eV, the mean ε₂, smoothed, has peaks of 3.0 at 7.9 eV, 3.3 at 8.6 eV, 1.1 at 10.0 eV and 1.2 at 11.2 eV."]}, "run_times": {"this_property": ["HSE06 single point with band energies (11 atoms, 45 k-points, bands at 6 k-points): 13 s on 16 vCPUs (AMD EPYC).", "r²SCAN+rVV10 single point with independent-particle optics, 2 runs (11 atoms, 144 k-points): 26 s (1 k-point for the optics, 22 empty bands) and 4.7 min (32 empty bands) on 4 vCPUs (AMD EPYC).", "Together these used 24 vCPU-minutes."]}}